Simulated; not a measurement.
{"formula": "Sr3Pt2Zn9", "space_group": "Immm", "property": "electric field gradients and quadrupole couplings", "method": {"name": "r²SCAN", "program": "dft", "known_error": "These runs use's own PAW data, which differ from the ground state's."}, "notes": ["The gradients are for atoms at rest. Vzz is the tensor's principal value of largest size. A coupling is the size of eQVzz/h, for the isotope's tabulated quadrupole moment Q (Stone, IAEA, INDC(NDS)-0833, 2021). A site's number counts its element's sites in the structure's order.", "Spin–orbit coupling is left out, which can move the gradients at and beside Pt. In our tests it moved some heavy elements' by next to nothing, and Bi's in Bi₂Se₃ by over half.", "We haven't compared a gradient at Pt with measurement, so the known error doesn't cover it."], "caution": "Some of these results are doubtful; see the notes after them.", "structure": {"cell": {"a": 4.39, "b": 9.545, "c": 13.101}, "sites": [["Sr", "2a", 0, 0, 0], ["Sr", "4i", 0, 0, 0.3098], ["Pt", "4h", 0, 0.216, 0.5], ["Zn", "2d", 0.5, 0, 0.5], ["Zn", "8l", 0, 0.2847, 0.1169], ["Zn", "8l", 0, 0.3462, 0.3271]], "relaxed_in": "r²SCAN", "starting_structure": "a calculated one from the Alexandria database"}, "values": {"sites": {"Sr1": {"Vzz_1e21_V_per_m2": -4.5, "asymmetry": 0.83, "isotope": "87Sr", "quadrupole_coupling_size_MHz": 33.2, "highest_NQR_line_MHz": 5.21}, "Sr2": {"Vzz_1e21_V_per_m2": -2.2, "asymmetry": 0.33, "isotope": "87Sr", "quadrupole_coupling_size_MHz": 16.3, "highest_NQR_line_MHz": 2.69}, "Pt": {"Vzz_1e21_V_per_m2": 20.9, "asymmetry": 0.36, "Vzz_axis": "along b"}, "Zn1": {"Vzz_1e21_V_per_m2": 3.04, "asymmetry": 0.8, "isotope": "67Zn", "quadrupole_coupling_size_MHz": 8.96, "highest_NQR_line_MHz": 2.45}, "Zn2": {"Vzz_1e21_V_per_m2": 6.55, "asymmetry": 0.68, "isotope": "67Zn", "quadrupole_coupling_size_MHz": 19.3, "highest_NQR_line_MHz": 5.39}, "Zn3": {"Vzz_1e21_V_per_m2": -5.26, "asymmetry": 0.34, "isotope": "67Zn", "quadrupole_coupling_size_MHz": 15.5, "highest_NQR_line_MHz": 4.56}}}, "ground_state": {"method": "r²SCAN", "program": "dft", "energy_above_hull_meV_per_atom": 70, "magnetic_order": "none"}, "notes_on_the_results": {"notes": ["By Löwdin's projections in the DFT code, Pt's d orbitals hold 9.32 electrons, and dxy + dx²−y² − (dxz + dyz)/2 − dz² is −0.04, with z along the axis of Vzz. These counts move charge from anions to cations, so they compare only between sites with like neighbours, and to about 0.03 electron. A positive imbalance makes Vzz more positive, but uneven p orbitals, which aren't counted, often outweigh it.", "The gradient at Pt is what is left of large parts that cancel.", "At Sr1, Sr2, Zn1, Zn2 and Zn3, a coarser mesh of k-points may change the gradient by up to a quarter, or by 0.04 × 10²¹ V/m² where it is small.", "Where the asymmetry is near 1, Vzz's sign and axis say little."]}, "run_times": {"this_property": ["r²SCAN single point with electric field gradients (14 atoms, 675 k-points): 2.4 min on 4 vCPUs (Intel Xeon).", "r²SCAN single point with electric field gradients on a coarser k-mesh as a check (14 atoms, 324 k-points): 60 s on 4 vCPUs (Intel Xeon).", "r²SCAN single point (14 atoms, 324 k-points): 17 s on 16 vCPUs (AMD EPYC).", "Together these used 18 vCPU-minutes."]}}